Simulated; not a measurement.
{"formula": "LuAlO3", "space_group": "P6_3/mmc", "property": "effective masses", "method": {"name": "r²SCAN without spin–orbit coupling or phonons, as the bare bands' conductivity masses, averaged over each edge's carriers at 300 K", "program": "The DFT code and BoltzTraP2 26.3.1", "known_error": "In our tests against HSE06 with spin–orbit coupling, r²SCAN's mean masses were 8% off for the electrons of 12 semiconductors and 13% off for the holes of nine, which were mostly too light."}, "notes": ["A carrier's mass is the harmonic mean over directions.", "The distance to the next band is the least at one k-point, among the states within 0.1 eV of the edge.", "r²SCAN puts lutetium's filled 4f level too high, so it may form the valence top here or mix into it, where a real crystal's doesn't.", "The remaining notes are on the crystal's structure and ground state.", "The gap in r²SCAN is typically 20 to 30% too narrow, by our tests."], "caution": "The crystal's structure or ground state is in some doubt; see the notes after the results.", "structure": {"cell": {"a": 3.369, "c": 11.483}, "sites": [["Lu", "2a", 0, 0, 0], ["Al", "2c", "1/3", "2/3", 0.25], ["O", "2b", 0, 0, 0.25], ["O", "4f", "1/3", "2/3", 0.0913]], "relaxed_in": "r²SCAN", "starting_structure": "a calculated one from the Alexandria database"}, "values": {"electron_mass_mₑ": 0.4, "electron_masses_by_direction_mₑ": {"in the ab plane": 0.36, "along c": 0.48}, "electron_density_of_states_mass_mₑ": 0.39, "effective_density_of_conduction_states_at_300_K_per_cm3": 6.1e+18, "conduction_bottom_at": "Γ", "distance_to_the_next_conduction_band_eV": 0.93, "hole_mass_mₑ": 1.3, "hole_masses_by_direction_mₑ": {"in the ab plane": 1.6, "along c": 1.0}, "hole_density_of_states_mass_mₑ": 2.1, "effective_density_of_valence_states_at_300_K_per_cm3": 7.4e+19, "valence_top_at": "K", "distance_to_the_next_valence_band_eV": 0.44}, "ground_state": {"method": "r²SCAN", "program": "dft", "energy_above_hull_meV_per_atom": 83, "magnetic_order": "none"}, "notes_on_the_results": {"notes": ["The remaining notes are on the crystal's structure and ground state.", "Another structure of this formula, one from the Materials Project in space group Pnma, lies 75 meV per atom below the crystal."]}, "run_times": {"this_property": ["r²SCAN single point with band energies, 4 runs (10 atoms, 98 k-points): from 8 s (bands at 31 k-points) to 15 s (bands at 139 k-points) on 4 vCPUs (AMD EPYC), summing to 47 s.", "r²SCAN single point with band energies, 2 runs (10 atoms, 98 k-points, bands at 320 k-points): 7 s each on 16 vCPUs (AMD EPYC).", "BoltzTraP2, band interpolation and Boltzmann transport (10 atoms, 3 bands, 293 irreducible k-points): 38 s on 4 vCPUs (Intel Xeon).", "Together these used 9.4 vCPU-minutes."]}}